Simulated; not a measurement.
{"formula": "Zr4RuZn3", "space_group": "P4/mmm", "property": "plasma frequency and Fermi velocity", "method": {"name": "r²SCAN", "program": "The DFT code and BoltzTraP2 26.3.1", "known_error": "In our tests on 28 metals, its plasma frequencies missed the measured ones by 13% in the median and were mostly too high, most of all in the magnets Fe and FeSn, at 1.7 and 2.6 times the measured."}, "notes": ["BoltzTraP2 interpolated the bands from 2310 irreducible k-points. The sums over the Fermi surface are at 300 K, without spin–orbit coupling. The plasma frequency is Drude's, unscreened. All electrons are taken to have one mean free path λ, which isn't calculated. Correlations that make electrons heavier are left out."], "structure": {"cell": {"a": 3.3, "c": 13.281}, "sites": [["Zr", "2g", 0, 0, 0.1209], ["Zr", "2g", 0, 0, 0.3738], ["Ru", "1c", 0.5, 0.5, 0], ["Zn", "1d", 0.5, 0.5, 0.5], ["Zn", "2h", 0.5, 0.5, 0.2486]], "relaxed_in": "r²SCAN", "starting_structure": "a calculated one from the Alexandria database"}, "values": {"plasma_frequency_eV": 2.2, "rms_fermi_velocity_1e5_m_per_s": 3.47, "resistivity_times_mean_free_path_1e-16_ohm_m2": 36.8}, "ground_state": {"method": "r²SCAN", "program": "dft", "energy_above_hull_meV_per_atom": 16, "magnetic_order": "none"}, "notes_on_the_results": {"notes": ["On their own k-mesh, these sums have 0.28 states per eV and atom at the Fermi level.", "The resistivity times λ is 38.9 × 10⁻¹⁶ Ω m² in the ab plane and 33.3 along c, with a harmonic mean of 36.8."]}, "run_times": {"this_property": ["r²SCAN single point with band energies, 2 runs (8 atoms, 288 k-points): 16 s (bands at 70 k-points) and 25 s (bands at 156 k-points) on 4 vCPUs (AMD EPYC).", "r²SCAN single point with band energies, 8 runs (8 atoms, 288 k-points): from 9 s (bands at 360 k-points) to 18 s (bands at 1,155 k-points) on 16 vCPUs (AMD EPYC), summing to 1.9 min.", "BoltzTraP2, band interpolation and Boltzmann transport, 5 runs (8 atoms, 7 bands): from 4 s (70 irreducible k-points) to 65 s (2,310 irreducible k-points) on 4 vCPUs (AMD EPYC), summing to 91 s.", "Together these used 39 vCPU-minutes."]}}